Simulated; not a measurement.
{"formula": "In3Ga4Ge2", "space_group": "P-62m", "property": "relaxed structure and formation energy", "method": {"name": "r²SCAN", "program": "dft", "known_error": "On alloys and other crystals with few anions or none in our tests, it missed measured formation enthalpies by 0.05 eV per atom and volumes by 1.5% on average. Its competing phases and elements may have used any of our builds. Put on one zero, their energies agreed within 0.13 meV per atom in nine of ten, but about one magnetic run in fifty ended in another state."}, "notes": ["A learned potential took the relaxation's first steps, and DFT finished it. No distortion of lower symmetry was looked for, except any that an order of spins or orbitals brings, so the crystal may be unstable against one.", "The hull is built from a list of measured and predicted phases of these elements, in the same method. Most of those were relaxed by a learned potential and then loosely by DFT, which in a few left the potential's cell as it was.", "The states at the Fermi level are averaged over about 0.1 eV.", "A label such as Ga1 counts that element's sites, in the structure's order.", "Our list of phases has no other structure of this formula, so none was compared."], "structure": {"cell": {"a": 7.175, "c": 4.29}, "sites": [["In", "3f", 0.4086, 0, 0], ["Ga", "1a", 0, 0, 0], ["Ga", "3g", 0.7451, 0, 0.5], ["Ge", "2d", "1/3", "2/3", 0.5]], "relaxed_in": "r²SCAN", "before_relaxation": {"source": "a calculated one from the Alexandria database", "space_group": "P-62m", "cell": {"a": 7.374, "c": 4.258}, "sites": [["In", "3f", 0.4078, 0, 0], ["Ga", "1a", 0, 0, 0], ["Ga", "3g", 0.7449, 0, 0.5], ["Ge", "2d", "1/3", "2/3", 0.5]]}}, "values": {"formation_energy_eV_per_atom": 0.128, "energy_above_hull_meV_per_atom": 128, "cohesive_energy_eV_per_atom": 2.8, "band_gap_eV": 0.0, "states_at_fermi_level_per_eV_per_atom": 0.32, "unenhanced_sommerfeld_coefficient_mJ_per_K2_per_mol_of_atoms": 0.75, "density_g_per_cm3": 6.67, "volume_Å3_per_atom": 21.25, "magnetic_order": "none", "dimensions_of_bonding": 3, "is_polar": false, "nearest_neighbours_Å": {"Ga–Ge": 2.72, "Ga–Ga": 2.82, "In–Ga": 2.93}, "neighbours": {"In": "7 Ga (1 at 2.93, 2 at 3.23 and 4 at 3.34 Å) and 4 Ge at 3.05 Å", "Ga1": "6 Ga at 2.82 Å and 3 In at 2.93 Å", "Ga2": "2 Ge at 2.72 Å, 4 Ga (2 at 2.82 and 2 at 3.17 Å) and 6 In (2 at 3.23 and 4 at 3.34 Å)", "Ge": "3 Ga at 2.72 Å and 6 In at 3.05 Å"}, "shortest_distances_of_other_pairs_Å": {"In–In": 3.76}, "lowest_mixture_of_other_formulas": [{"formula": "Ga", "share_of_atoms": 0.444}, {"formula": "In", "share_of_atoms": 0.333}, {"formula": "Ge", "share_of_atoms": 0.222}], "energy_above_that_mixture_meV_per_atom": 128}, "notes_on_the_results": {"notes": ["The formation energy is relative to tetragonal In, α-Ga and diamond Ge.", "No moments survive from a start with parallel spins."]}, "run_times": {"relaxation_and_ground_state": ["The learned potential PET-MAD, first guess at the structure, which DFT may not use (9 atoms): 10 s on 4 vCPUs (AMD EPYC).", "r²SCAN single point, 4 runs (9 atoms): from 12 s (225 k-points, light settings) to 28 s (96 k-points, spin-polarised) on 4 vCPUs (Intel Xeon), summing to 86 s.", "r²SCAN relaxation (9 atoms, 243 k-points, 7 steps): 44 s on 4 vCPUs (Intel Xeon).", "r²SCAN relaxation (9 atoms, 588 k-points, 6 steps): 8 s on 16 vCPUs (AMD EPYC).", "r²SCAN single point with band energies (9 atoms, 324 k-points, bands at 116 k-points): 27 s on 16 vCPUs (Intel Xeon).", "Together these used 19 vCPU-minutes."]}}